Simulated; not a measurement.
{"material": "amorphous SiZrO₄ on 4H-SiC", "family": "amorphous insulators on GaN and silicon carbide", "design": {"channel": "4H-SiC", "host": "Zr", "guest": "Si", "share": 0.5, "nitrogen": 0}, "what": "one cell of amorphous SiZrO₄", "formula": "Zr18O72Si18", "method": "Quenched from the melt with the learned potential PET-MAD, which also gave the vibrations, and relaxed with its cell in r²SCAN (our DFT code). The gap with vibrations is from one snapshot, so its difference from the gap at rest is noisy. A gap is at Γ. It passes over one filled level for every 20 anions, and up to as many empty ones that are spread over fewer than ten atoms. The optical permittivity is from r²SCAN in VASP.", "check_against_measurements": {"summary": "Barriers for holes were compared with 18 photoemission values from three groups, mostly of simple oxides on GaN. A change of insulator within one group's values was 0.63 eV off, against 1.03 eV for predicting no change, but among the metal oxides alone it was hardly better than predicting no change. Barriers for electrons failed the same check (1.6 eV off, no better than no change), and oxynitrides, the interface's own dipole and the other properties are unchecked.", "properties": {"barrier for holes": {"bar": "missed, with an error in a change of 0.63 eV, where 0.5 was allowed and predicting no change gives 1.03", "least_change_taken_as_resolved": "0.65 eV"}}, "failed": {"barrier for electrons": "an error in a change of 1.63 eV, against a bar of 0.50 and 1.60 for predicting no change"}}, "known_limit": "Against 12 measured cases on GaN and SiC, ten of this method's conduction edges were within about 0.8 eV, as often high as low. MgO's was about 3 eV too low, and that of an oxide of Al and Ti 1.5 eV too high. So a change in the barrier for electrons between insulators was no better than predicting none.", "caveats": ["By our own rule, a cell is partly crystallised if its cations' strongest Bragg peak is over half a perfect crystal's. Glassy ones have 0.15 to 0.4 of it, and some lie between.", "The hybrid's gaps of these glasses can miss those of real films by about 2 eV either way. Silica's is 9.9 eV against a measured 8.9 (Afanas'ev and Stesmans, 2000), and MgO's barriers on GaN are 2.3 eV for holes and 0.1 for electrons, against a measured 1.2 and 2.8 (Supardan and colleagues, 2019)."], "quench_ps": 13.8, "partly_crystallised": false, "density_g_cm3": 3.201, "optical_permittivity_zz": 2.848, "gap_ev": {"r2scan": 4.648, "hse06": 5.776, "dielectric_dependent_pbe0": 7.546, "dielectric_dependent_pbe0_with_vibrations": 7.42}, "cations": {"Si": {"anions_around": 4.0, "median_bond_angstrom": 1.622}, "Zr": {"anions_around": 5.611, "median_bond_angstrom": 2.083}}, "largest_force_left_ev_angstrom": 0.029, "structure_from_learned_potential": {"lattice_angstrom": [[11.956, 0.0, 0.0], [0.0, 11.956, 0.0], [0.0, 0.0, 11.956]], "sites_fractional": [["O", 0.9227, 0.4114, 0.2987], ["O", 0.6936, 0.9652, 0.2025], ["Si", 0.8261, 0.1162, 0.9398], ["O", 0.2535, 0.1714, 0.1218], ["O", 0.3901, 0.1575, 0.721], ["O", 0.6403, 0.6394, 0.9573], ["O", 0.2671, 0.9031, 0.0655], ["O", 0.9213, 0.0772, 0.0374], ["O", 0.8492, 0.1445, 0.2793], ["Zr", 0.6837, 0.3602, 0.7138], ["O", 0.5911, 0.0978, 0.3794], ["Zr", 0.8805, 0.8711, 0.8207], ["O", 0.8456, 0.8568, 0.9984], ["O", 0.1015, 0.1441, 0.3153], ["O", 0.8881, 0.0553, 0.5903], ["O", 0.8564, 0.7166, 0.5365], ["O", 0.0403, 0.5219, 0.1527], ["O", 0.9702, 0.238, 0.7024], ["Zr", 0.785, 0.3815, 0.9851], ["O", 0.8043, 0.8998, 0.4173], ["O", 0.0665, 0.6882, 0.5322], ["O", 0.4128, 0.3177, 0.0192], ["Zr", 0.186, 0.5292, 0.8332], ["Si", 0.0928, 0.6142, 0.0698], ["Zr", 0.3411, 0.0144, 0.172], ["Si", 0.2716, 0.1299, 0.7795], ["O", 0.7581, 0.2241, 0.6647], ["O", 0.8504, 0.244, 0.9083], ["Zr", 0.7382, 0.0406, 0.338], ["O", 0.6212, 0.7928, 0.0875], ["Zr", 0.9934, 0.894, 0.0575], ["Zr", 0.1622, 0.8605, 0.7651], ["Zr", 0.5804, 0.2258, 0.998], ["Si", 0.4886, 0.1877, 0.3833], ["Si", 0.0934, 0.2939, 0.7038], ["O", 0.175, 0.1858, 0.7044], ["O", 0.1216, 0.3779, 0.8042], ["O", 0.9516, 0.6038, 0.7071], ["O", 0.9063, 0.3253, 0.1002], ["Si", 0.7387, 0.7304, 0.6211], ["O", 0.6692, 0.3168, 0.0919], ["O", 0.6418, 0.6914, 0.5335], ["Zr", 0.3108, 0.7582, 0.0002], ["Si", 0.6414, 0.5524, 0.486], ["O", 0.461, 0.7926, 0.9262], ["O", 0.2193, 0.7349, 0.8605], ["O", 0.8205, 0.7274, 0.2054], ["Si", 0.8411, 0.592, 0.789], ["Si", 0.5407, 0.7159, 0.0028], ["O", 0.547, 0.3077, 0.3535], ["Si", 0.9564, 0.6235, 0.5731], ["O", 0.385, 0.1626, 0.2956], ["O", 0.0011, 0.8643, 0.6896], ["Si", 0.3375, 0.2032, 0.018], ["O", 0.6376, 0.331, 0.8786], ["O", 0.8944, 0.2444, 0.4951], ["O", 0.6109, 0.7926, 0.3078], ["O", 0.2335, 0.9695, 0.293], ["Zr", 0.7843, 0.6882, 0.0419], ["Zr", 0.9741, 0.1633, 0.179], ["O", 0.0352, 0.7368, 0.0895], ["O", 0.0782, 0.3028, 0.189], ["O", 0.2292, 0.7894, 0.6277], ["O", 0.539, 0.3061, 0.6697], ["O", 0.4738, 0.9221, 0.1945], ["O", 0.5209, 0.5143, 0.4369], ["Zr", 0.7565, 0.7318, 0.3509], ["Si", 0.9845, 0.4039, 0.1804], ["O", 0.1451, 0.3746, 0.3874], ["O", 0.0485, 0.9496, 0.4266], ["O", 0.4781, 0.4724, 0.2159], ["O", 0.438, 0.1108, 0.0383], ["O", 0.2009, 0.5678, 0.6648], ["Zr", 0.9835, 0.3716, 0.4453], ["O", 0.2641, 0.6078, 0.4741], ["Si", 0.5964, 0.8702, 0.1983], ["Si", 0.1991, 0.6708, 0.5733], ["O", 0.336, 0.3515, 0.6166], ["Si", 0.4256, 0.2506, 0.6277], ["O", 0.442, 0.6529, 0.074], ["Si", 0.8781, 0.1887, 0.6172], ["O", 0.3212, 0.5121, 0.9177], ["O", 0.438, 0.1866, 0.5091], ["O", 0.8079, 0.4655, 0.8196], ["O", 0.2281, 0.6294, 0.0901], ["Zr", 0.2483, 0.4411, 0.5112], ["O", 0.2612, 0.4043, 0.167], ["O", 0.7258, 0.5718, 0.3823], ["Zr", 0.3707, 0.4863, 0.0826], ["O", 0.0401, 0.8938, 0.8974], ["O", 0.8452, 0.0277, 0.8374], ["O", 0.9304, 0.5114, 0.5106], ["O", 0.8615, 0.6922, 0.8783], ["O", 0.3508, 0.3874, 0.379], ["O", 0.2479, 0.997, 0.7851], ["O", 0.7705, 0.8502, 0.6737], ["Si", 0.4787, 0.4256, 0.3407], ["O", 0.2695, 0.1848, 0.9034], ["O", 0.0283, 0.985, 0.2046], ["Si", 0.108, 0.0071, 0.3185], ["O", 0.735, 0.6388, 0.7176], ["O", 0.6833, 0.4711, 0.5837], ["O", 0.6961, 0.1059, 0.9794], ["Zr", 0.2366, 0.2828, 0.2704], ["O", 0.1032, 0.3642, 0.5866], ["O", 0.825, 0.5326, 0.0494], ["Zr", 0.9313, 0.9103, 0.5374], ["O", 0.0704, 0.5714, 0.9437]]}, "structure_after_r2scan": {"lattice_angstrom": [[12.092, -0.155, -0.11], [-0.155, 11.67, 0.081], [-0.11, 0.081, 12.134]], "sites_fractional": [["O", 0.9295, 0.4106, 0.3004], ["O", 0.6783, 0.9727, 0.213], ["Si", 0.8286, 0.1156, 0.9394], ["O", 0.2556, 0.1704, 0.1235], ["O", 0.387, 0.1596, 0.7214], ["O", 0.6354, 0.6658, 0.941], ["O", 0.2538, 0.9089, 0.0693], ["O", 0.9251, 0.0791, 0.0359], ["O", 0.849, 0.1414, 0.2788], ["Zr", 0.6865, 0.3564, 0.7163], ["O", 0.5873, 0.0974, 0.3875], ["Zr", 0.8877, 0.8731, 0.8168], ["O", 0.8567, 0.8597, 0.9949], ["O", 0.1007, 0.1433, 0.3152], ["O", 0.8838, 0.05, 0.5894], ["O", 0.8607, 0.7115, 0.5373], ["O", 0.0403, 0.528, 0.1541], ["O", 0.9692, 0.234, 0.6983], ["Zr", 0.7836, 0.3803, 0.9872], ["O", 0.8005, 0.8966, 0.4157], ["O", 0.0675, 0.6891, 0.5362], ["O", 0.4182, 0.3195, 0.0258], ["Zr", 0.1853, 0.5306, 0.8337], ["Si", 0.0974, 0.6148, 0.0666], ["Zr", 0.3359, 0.012, 0.1818], ["Si", 0.2741, 0.1308, 0.7852], ["O", 0.7571, 0.2182, 0.6676], ["O", 0.8528, 0.2474, 0.9089], ["Zr", 0.7339, 0.0443, 0.3458], ["O", 0.6175, 0.8029, 0.0871], ["Zr", 0.0058, 0.8996, 0.0516], ["Zr", 0.1631, 0.8611, 0.7632], ["Zr", 0.5826, 0.2153, 0.9986], ["Si", 0.4856, 0.1861, 0.388], ["Si", 0.0931, 0.2894, 0.7023], ["O", 0.172, 0.1794, 0.7131], ["O", 0.1185, 0.3773, 0.7995], ["O", 0.9543, 0.6025, 0.7098], ["O", 0.9027, 0.3279, 0.105], ["Si", 0.7445, 0.7269, 0.6169], ["O", 0.6702, 0.309, 0.0924], ["O", 0.6479, 0.6886, 0.5298], ["Zr", 0.3084, 0.769, 0.0001], ["Si", 0.645, 0.5479, 0.4849], ["O", 0.4544, 0.8177, 0.9302], ["O", 0.2182, 0.7345, 0.8615], ["O", 0.814, 0.7311, 0.1984], ["Si", 0.8444, 0.5913, 0.7885], ["Si", 0.5374, 0.7337, 0.9952], ["O", 0.5419, 0.3096, 0.3531], ["Si", 0.9595, 0.6196, 0.5768], ["O", 0.3816, 0.1578, 0.3015], ["O", 0.0045, 0.865, 0.6868], ["Si", 0.3408, 0.2028, 0.0234], ["O", 0.6393, 0.3245, 0.8804], ["O", 0.8848, 0.2422, 0.4948], ["O", 0.6074, 0.7805, 0.3032], ["O", 0.2273, 0.9626, 0.2974], ["Zr", 0.7776, 0.699, 0.0354], ["Zr", 0.9712, 0.1617, 0.1801], ["O", 0.0462, 0.7411, 0.083], ["O", 0.0782, 0.3042, 0.1867], ["O", 0.2316, 0.7945, 0.629], ["O", 0.5408, 0.3057, 0.6713], ["O", 0.4626, 0.9106, 0.1969], ["O", 0.5222, 0.5158, 0.4371], ["Zr", 0.7554, 0.7295, 0.3432], ["Si", 0.9859, 0.4057, 0.1824], ["O", 0.1458, 0.3729, 0.3861], ["O", 0.0432, 0.9463, 0.4254], ["O", 0.4756, 0.481, 0.2179], ["O", 0.4369, 0.1072, 0.0463], ["O", 0.2015, 0.5679, 0.6658], ["Zr", 0.986, 0.3654, 0.4457], ["O", 0.2612, 0.6126, 0.4759], ["Si", 0.5875, 0.8683, 0.2013], ["Si", 0.1994, 0.6735, 0.575], ["O", 0.3404, 0.3554, 0.6141], ["Si", 0.4263, 0.2521, 0.6278], ["O", 0.4427, 0.6582, 0.0611], ["Si", 0.8731, 0.1852, 0.6166], ["O", 0.3178, 0.5059, 0.9173], ["O", 0.4366, 0.1867, 0.5117], ["O", 0.8094, 0.4624, 0.8217], ["O", 0.2319, 0.6307, 0.0863], ["Zr", 0.2496, 0.4414, 0.5087], ["O", 0.2627, 0.4052, 0.165], ["O", 0.7279, 0.5663, 0.3825], ["Zr", 0.3722, 0.4878, 0.0804], ["O", 0.045, 0.8994, 0.8909], ["O", 0.8471, 0.0299, 0.8366], ["O", 0.9359, 0.5027, 0.5176], ["O", 0.8622, 0.6948, 0.8748], ["O", 0.3489, 0.3898, 0.3773], ["O", 0.2566, 0.9935, 0.7953], ["O", 0.7798, 0.849, 0.6675], ["Si", 0.476, 0.4295, 0.3402], ["O", 0.2773, 0.1871, 0.9065], ["O", 0.027, 0.9826, 0.2042], ["Si", 0.1044, 0.0028, 0.3188], ["O", 0.7402, 0.6328, 0.7128], ["O", 0.6871, 0.464, 0.5812], ["O", 0.7008, 0.1001, 0.9792], ["Zr", 0.2346, 0.2841, 0.2707], ["O", 0.1087, 0.3543, 0.5827], ["O", 0.813, 0.5391, 0.0433], ["Zr", 0.9297, 0.9051, 0.5365], ["O", 0.0719, 0.5662, 0.9448]]}, "run_times": ["r²SCAN and HSE06 on the channel's crystal in our DFT code (8 atoms): 8 s on 16 vCPUs (Intel Xeon).", "melt, quench and vibrations of the glass with PET-MAD, 6 runs (108 atoms): 3,154 to 3,234 s each on 4 vCPUs (AMD EPYC).", "r²SCAN relaxation of the glass in our DFT code, 6 runs (108 atoms): 109 to 678 s each on 16 vCPUs (AMD EPYC, Intel Xeon).", "levels of the glass in our DFT code, once with HSE06 and twice with dielectric-dependent PBE0, 6 runs (108 atoms): 219 to 726 s each on 16 vCPUs (AMD EPYC, Intel Xeon).", "melt and quench of the insulator on the channel with PET-MAD, 10 runs (282 atoms): 818 to 1,541 s each on 16 vCPUs (AMD EPYC, Intel Xeon).", "r²SCAN relaxation of the stack in our DFT code, 10 runs (378 atoms): 175 to 393 s each on 16 vCPUs (AMD EPYC, Intel Xeon)."]}